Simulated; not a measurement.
{"formula": "BaMnFeF7", "space_group": "C2/c", "property": "magnetic ground state among collinear orders", "method": {"name": "r²SCAN+U (U = 1.7 eV on Mn and 2.5 eV on Fe)", "program": "dft", "known_error": "On oxides and halides with a U in our tests, it told rightly whether a magnet has a net moment or is an antiferromagnet in 158 of 184, missed measured ordered moments by 0.3 μB on average, and gave an order to 10 of 11 that really have none. Its competing phases and elements may have used one too. Put on one zero, their energies agreed within 0.13 meV per atom in nine of ten, but about one magnetic run in fifty ended in another state."}, "notes": ["The moments are spins alone, and a site's is that within a sphere whose radius is about 0.4 of its atom's shortest bond.", "A label such as Mn1 counts that element's sites, in the structure's order.", "In our tests on five chlorides and bromides, the gap in r²SCAN with a U was up to 1.5 eV too narrow. We have tested no fluoride, whose gap may be several eV too narrow."], "caution": "Some of these results are doubtful; see the notes after them.", "structure": {"cell": {"a": 13.796, "b": 5.317, "c": 14.74, "beta": 90.86}, "sites": [["Ba", "8f", 0.1905, 0.4537, 0.121], ["Mn", "4a", 0, 0, 0], ["Mn", "4e", 0, 0.9577, 0.25], ["Fe", "8f", 0.1184, 0.5001, 0.3742], ["F", "8f", 0.008, 0.3785, 0.6607], ["F", "8f", 0.0539, 0.0952, 0.1279], ["F", "8f", 0.0803, 0.3288, 0.4837], ["F", "8f", 0.1201, 0.2123, 0.2957], ["F", "8f", 0.1286, 0.1956, 0.9533], ["F", "8f", 0.1682, 0.2887, 0.7767], ["F", "8f", 0.25, 0.0612, 0.5869]], "relaxed_in": "r²SCAN+U (U = 1.7 eV on Mn and 2.5 eV on Fe)", "starting_structure": "a measured one from the Crystallography Open Database"}, "values": {"magnetic_order": "ferrimagnetic", "kind_of_order_is_decided_in_this_method": true, "net_moment_μB_per_formula_unit": 0.0, "site_moments_μB": {"Mn1": 4.21, "Mn2": 4.24, "Fe": -4.05, "F1": -0.07, "F2": 0.05, "F3": -0.06, "F4": -0.08, "F5": -0.05, "F6": -0.08, "F7": -0.1}, "list_of_orders": [{"order": "spins opposed in all of the Fe–Mn2 pairs at 3.44 Å, none of the Fe–Fe pairs at 4.87 Å and none of the Fe–Mn1 pairs at 5.56 Å", "energy_meV_per_magnetic_atom": -34}, {"order": "the ground state's order (spins opposed in all of the Fe–Mn2 pairs at 3.44 Å, none of the Fe–Fe pairs at 4.87 Å and all of the Fe–Mn1 pairs at 5.56 Å)", "energy_meV_per_magnetic_atom": -34}, {"order": "spins opposed in half of the Fe–Mn2 pairs at 3.44 Å, none of the Fe–Fe pairs at 4.87 Å and all of the Fe–Mn1 pairs at 5.56 Å", "energy_meV_per_magnetic_atom": -29}, {"order": "parallel spins", "energy_meV_per_magnetic_atom": 0}]}, "ground_state": {"method": "r²SCAN+U", "program": "dft", "energy_above_hull_meV_per_atom": 0}, "notes_on_the_results": {"notes": ["By their coarse meshes of k-points, the list's energies can be several meV off.", "Spins are opposed in all of the Fe–Mn2 pairs at 3.44 Å and in all of the Fe–Mn1 pairs at 3.64 Å.", "No state is clearly lower than this one, of those found from 52 collinear starts. The list's distances and energies, per Mn or Fe atom, are from rougher runs with fewer k-points, on the structure relaxed from parallel spins. With the two compared states relaxed and with the full k-points, this state lies 36 meV per Mn or Fe atom below parallel spins. The list leaves out further states, from −29 up."]}}